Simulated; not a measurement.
{"formula": "Mn2FeGa", "space_group": "Fm-3m", "property": "orbital make-up of the electronic states", "method": {"name": "r²SCAN, with Löwdin's projections of the states", "program": "our DFT code", "known_error": "In our tests on 61 crystals, our DFT code and VASP agreed within 0.05 eV on a centre and 1 point on a share nine times in ten, but another choice of orbitals often changes a share by 10 to 60% of itself, and typically moves a centre by 0.1 eV, or by 0.3 for an early metal's d and 0.7 for a metal's p."}, "notes": ["Our DFT code projects the states on free atoms' orbitals, made orthogonal by Löwdin's method, and our own script averages over energy, so counts and shares are approximate.", "A shell's centre is the mean energy of the middle 80% of its filled states, over all its element's atoms, and its marks are the means around their 10% and 90% points. Its count includes its share of the bonds, so a formally empty shell has one too.", "Energies are from the Fermi level, and states are counted down to −12 eV, or −17 for Ga 4s and Ga 4p. A shell may have gaps between its marks, so its centre is a mean and needn't be a level. Weight in a distant band can pull a mark far out, and the centre too.", "Densities of states are of both spins, and are converged to about 5%, except beside narrow peaks and in dips. Those at the Fermi level are averaged over about 0.1 eV, so beside a steep edge they take in its tail.", "The rest of the states lies in shells that aren't named, such as most elements' outer s, or in no orbital, as between the atoms. Most metals' empty p shells aren't projected on, so their neighbours' counts and shares take in part of that weight.", "The remaining notes are on the crystal's structure and ground state.", "r²SCAN puts the magnetic metals Cr, Fe and Co too low in energy beside many of their compounds, so one that has been made can seem unstable, most of all where that element is among its competing phases.", "A non-collinear magnetic order, of which none was calculated, may be lower.", "r²SCAN can give a metal moments that are too large, or that the real one lacks, and can choose the wrong order.", "r²SCAN's large moments on Mn made several metals' volumes over 5% too large in our tests."], "caution": "The crystal's structure or ground state is in some doubt; see the notes after the results.", "structure": {"cell": {"a": 5.959}, "sites": [["Mn", "8c", 0.25, 0.25, 0.25], ["Fe", "4a", 0, 0, 0], ["Ga", "4b", 0.5, 0.5, 0.5]], "relaxed_in": "r²SCAN", "starting_structure": "a calculated one from the Alexandria database"}, "values": {"filled_shells": {"Mn 3d": {"electrons_per_atom": 5.7, "centre_eV": -2.61, "lower_mark_eV": -4.3, "upper_mark_eV": -0.7}, "Fe 3d": {"electrons_per_atom": 6.8, "centre_eV": -2.43, "lower_mark_eV": -4.2, "upper_mark_eV": -0.7}, "Ga 4s": {"electrons_per_atom": 1.3, "centre_eV": -7.42, "lower_mark_eV": -9.1, "upper_mark_eV": -3.0}, "Ga 4p": {"electrons_per_atom": 3.0, "centre_eV": -3.44, "lower_mark_eV": -5.9, "upper_mark_eV": -0.8}}, "states_at_the_fermi_level_per_eV_per_atom": 0.56, "mean_states_per_eV_per_atom_in_ranges_from_the_fermi_level": {"−1.5 to 0 eV": 0.94, "−0.3 to 0 eV": 0.66, "0 to 0.3 eV": 0.48, "0 to 1.5 eV": 0.62}, "shares_at_the_fermi_level_percent": {"Mn 3d": 49, "Fe 3d": 29, "Ga 4p": 12, "Ga 4s": 1, "the rest": 10}, "states_at_the_fermi_level_per_eV_per_atom_of_its_element": {"Mn 3d": 0.54, "Fe 3d": 0.64, "Ga 4s": 0.021, "Ga 4p": 0.26}}, "ground_state": {"method": "r²SCAN", "program": "our DFT code", "energy_above_hull_meV_per_atom": 63, "magnetic_order": "antiferromagnetic"}, "notes_on_the_results": {"notes": ["Within 1.5 eV of the Fermi level the density of states, per eV and atom and averaged over about 0.1 eV, is highest (1.53) at −0.95 eV. It stays above half of that from −1.23 to −0.43 eV. Within 1.5 eV of the Fermi level it is lowest (0.41) at +0.60 eV.", "The remaining notes are on the crystal's structure and ground state.", "In its magnetic order, a distortion strains the crystal by up to 1.0% and shifts atoms by up to 0.01 Å, which is averaged out in the structure that is given."]}, "run_times": {"this_property": ["Our DFT code, r²SCAN single point with density of states (8 atoms, 486 k-points, 2,816-point k-mesh for the density of states, spin-polarised): 56 s on 16 vCPUs (AMD EPYC)."]}}